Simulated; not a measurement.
{"step": "Rh(cod)* → Rh(cyclo[CCH2CH2CHCHCH2CH2CH])* + H*", "abbreviations": {"cod": "1,5-cyclooctadiene, C8H12"}, "face": "Rh(211)", "about": "Part of a network of reactions for the thermal atomic layer deposition of Rh on itself. The slab was cut from the crystal at rev-vdW-DF2's lattice (a = 3.811 Å), and is 8.4 Å thick, with its lowest 50% of atoms held. It has (111) terraces three atoms wide, between (100) steps. In rev-vdW-DF2's tests of this slab with Cl, CO and an adatom, a finer k-mesh than the energies' moved an energy of adsorption by up to 0.02 eV (1.3%), a wider cell (where the site was the same) by 0.006 eV (0.4%), and more held layers by 0.03 eV (1.7%), where the percentages are of those energies' mean size. The clean slab has no moment in rev-vdW-DF2, but r²SCAN+rVV10 has a magnetic state that is 2 meV an atom lower, which isn't used.", "method": "Plane-wave PAW DFT in our DFT code. rev-vdW-DF2 made the structures and vibrations, from starts that learned potentials proposed, and r²SCAN+rVV10, optB88-vdW and RPBE are single points on those structures. optB88-vdW is close kin to rev-vdW-DF2, so their agreement shows little, and RPBE has no dispersion, so it binds large fragments too weakly. A star marks what is adsorbed. Each fragment is alone in its cell on a clean face, where a film that grows is crowded and rough. Energies are electronic, with no zero-point energy unless they say so. The slab is Rh72, with its lowest 36 atoms held, in a cell of 1.07 nm² by 25 Å, with a dipole correction. Its k-mesh is 2×2 shifted for structures and 3×3 for energies, which are extrapolated from a Gaussian smearing of 0.2 eV. Each energy had a search for lower electronic states. rev-vdW-DF2's also tested for a magnet, and the other methods have spin only where it found one. Wavenumbers are with the slab held still, so by the reduced mass the stretch of a bond to one of its atoms is too low, by up to about half where that atom is much the lighter. Reactants and products are each at their lowest found, and apart, from runs that aren't among those timed here. Atoms count as bonded within 1.22 times the sum of their covalent radii plus 0.1 Å, and hollows of different stacking aren't told apart.", "search": "The learned potential PET-MAD began 18 scans and 40 guesses with the bonds half made, and refined the lowest, which it also tried at 24 other places. Another learned potential climbed from 32 copies of the lowest tops. DFT tried 3 of the lowest paths, and a lower one may exist. Moves between sites and conformers are taken to be faster than the step. One calculator jumped between all these structures, which is the likely cause of any warning on its trajectory's energy.", "known_errors": ["Against 15 barriers of small molecules on Ru, Rh, Ir and NiAl, derived from measurements (three are those of functionals that match molecular beams, one of them RPBE), the mean absolute error was 0.41 eV (46% of the mean size) in rev-vdW-DF2, 0.50 (55%) in r²SCAN+rVV10, 0.35 (39%) in optB88-vdW and 0.16 (18%) in RPBE. On average rev-vdW-DF2 put the 7 from the gas 0.56 eV (77%) too low, the 5 splittings on the surface 0.29 eV (31%) too low and the 3 recombinations 0.28 eV (22%) too high. In rev-vdW-DF2, 29 differences between them of over 0.2 eV (0.87 on average) were 58% off, and 86% had the right sign. So rev-vdW-DF2 missed our pass mark (0.2 eV and 25%, with differences under 50% off and 85% right in sign). RPBE met it. Trends between faces are barely tested. No measured case had a halogen, a precursor or a large ligand, or was on Mo or a silicide.", "In all 26 whole reactions that were checked against tabulated enthalpies (of metal halides, carbonyls and RuO₄), all four methods put the way from the gaseous precursor to the film too far uphill, by a mean 1.6 to 1.9 eV a molecule (47% to 57% of the mean size). Their spread doesn't show this error, and how it's shared among the steps is unknown.", "A random 162 steps were searched again on PET-MAD alone, about three times as hard and from another seed. In rev-vdW-DF2 its top was over 0.1 eV lower (about 14% of a typical barrier) in 24, and that much higher in 11. Only 10 of the lower ones were converged saddles that lead to the products, and those were at most 0.5 eV lower.", "As a test of the program alone, VASP made r²SCAN+rVV10 single points on the same structures for 1099 steps of smaller fragments without spin. Its barriers differed from our DFT code's by a mean 0.004 eV (0.6% of their mean size), and by at most 0.03."], "outcome": "The top is a saddle that was converged on DFT's forces, with a negative curvature along its mode. DFT relaxations from its two sides gave the structures before and after it. Those could stop at 0.05 eV/Å, so either may be a shelf and no true minimum.", "top_above_the_reactants_eV": {"rev-vdW-DF2": 0.23, "r²SCAN+rVV10": 0.22, "optB88-vdW": 0.32, "RPBE": 0.3, "range": "0.10 eV, 37% of their mean size (0.10 eV without RPBE)"}, "reaction_energy_eV": {"rev-vdW-DF2": -0.23, "r²SCAN+rVV10": -0.29, "optB88-vdW": -0.15, "RPBE": -0.15, "range": "0.14 eV, 68% of their mean size (0.14 eV without RPBE)", "signs": "agree"}, "rates": {"about": "By transition-state theory, at kT/h over the highest in free energy of the top and the two sides, with no tunnelling, diffusion or count of equivalent paths. Where two fragments meet, a constant is per site, and is to be multiplied by both coverages. The adsorbate's atoms vibrate harmonically on a rigid slab, with imaginary modes and those under 50 cm⁻¹ raised to that, which understates the entropy of what is loosely bound.", "°C": [200, 300, 400], "forward": {"rev-vdW-DF2_zero_point_change_to_the_top_eV": -0.15, "rev-vdW-DF2_prefactor_over_the_top_at_300_°C_per_s": "2.8e+12", "log10_rate_constant_per_s": {"rev-vdW-DF2": [11.5, 11.7, 11.9], "r²SCAN+rVV10": [11.6, 11.8, 11.9], "optB88-vdW": [10.5, 10.9, 11.2], "RPBE": [10.8, 11.1, 11.4], "range": [1.1, 0.9, 0.7], "range_without_RPBE": [1.1, 0.9, 0.7]}}, "backward": {"rev-vdW-DF2_zero_point_change_to_the_top_eV": -0.02, "rev-vdW-DF2_prefactor_over_the_top_at_300_°C_per_s": "7.8e+12", "log10_rate_constant_per_s": {"rev-vdW-DF2": [8.2, 9.1, 9.7], "r²SCAN+rVV10": [7.6, 8.6, 9.2], "optB88-vdW": [8.0, 8.9, 9.5], "RPBE": [8.3, 9.2, 9.7], "range": [0.7, 0.6, 0.5], "range_without_RPBE": [0.6, 0.5, 0.5]}}}, "in_rev-vdW-DF2": {"apart": {"Rh(cod)*": "Rh to 5 Rh", "Rh(cyclo[CCH2CH2CHCHCH2CH2CH])*": "Rh to 5 Rh; C to 1 Rh", "H*": "H to 2 Rh"}, "along_the_path": {"before": {"eV_against_the_top_on_the_structures_mesh": -0.23, "parting_C2–H3_Å": 1.1, "bonded": "Rh to 5 Rh"}, "top": {"eV_against_the_top_on_the_structures_mesh": 0.0, "parting_C2–H3_Å": 1.5, "bonded": "Rh to 5 Rh; C to 1 Rh; H to 2 Rh"}, "after": {"eV_against_the_top_on_the_structures_mesh": -0.33, "parting_C2–H3_Å": 2.71, "bonded": "Rh to 5 Rh; C to 1 Rh; H to 3 Rh"}}, "at_the_top": {"bonds_to_the_slab_Å": {"Rh1–Rh(s)": [2.6, 2.64, 2.69, 2.72, 2.73], "C2–Rh(s)": [2.1], "H3–Rh(s)": [1.75, 2.0]}, "own_bonds_Å": {"Rh1–C2": 2.12, "Rh1–C4": 2.17, "C2–C4": 1.42, "C4–C6": 1.52, "C6–C9": 1.54, "Rh1–C12": 2.15, "C9–C12": 1.51, "Rh1–C14": 2.18, "C12–C14": 1.42, "C14–C16": 1.53, "C2–C19": 1.52, "C16–C19": 1.55}, "bader_charge_e": 0.1, "bader_charges_e": {"Rh1": 0.25, "C2": -0.2, "C4": -0.08, "C6": 0.05, "C9": 0.05, "C12": -0.08, "C14": -0.09, "C16": 0.05, "C19": 0.05}, "work_function_eV": {"clean": 5.15, "with_it": 4.21}, "d_band_centre_of_the_bonded_atoms_when_clean_eV": -1.73, "largest_move_of_a_slab_atom_Å": 0.1, "wavenumbers_cm-1": "737i 49 74 76 110 127 160 179 191 247 255 314 349 355 434 466 532 535 638 663 677 753 774 799 821 847 860 877 934 964 974 992 1045 1067 1142 1161 1172 1204 1212 1244 1269 1277 1303 1317 1346 1357 1390 1411 1423 1431 1441 1454 2889 2910 2935 2939 2948 2963 2967 2984 2986 2996 3005", "structure_Å": "Rh1 0.00 0.00 0.85; C2 0.33 -1.80 1.92; H3 0.83 -3.08 1.31; C4 1.49 -0.99 2.07; H5 2.34 -1.20 1.42; C6 1.79 -0.23 3.36; H7 2.88 -0.19 3.50; H8 1.38 -0.78 4.22; C9 1.23 1.21 3.31; H10 1.97 1.85 2.81; H11 1.10 1.61 4.34; C12 -0.06 1.34 2.53; H13 -0.26 2.35 2.15; C14 -1.17 0.46 2.62; H15 -2.13 0.88 2.31; C16 -1.25 -0.71 3.59; H17 -2.30 -0.88 3.85; H18 -0.74 -0.44 4.53; C19 -0.66 -2.04 3.05; H20 -1.47 -2.67 2.67; H21 -0.17 -2.62 3.86; Rh(s) -1.03 0.89 -1.37; Rh(s) 1.08 -0.83 -1.41; Rh(s) 1.42 1.71 -0.67; Rh(s) -0.33 -2.59 0.09; Rh(s) -2.46 -0.84 0.02; Rh(s) 1.75 -4.32 0.03"}}, "run_times": ["a search for a fragment's poses with the learned potential PET-MAD (93 atoms): 1,453 s on 16 vCPUs (Intel Xeon).", "a search for a step's saddles with the learned potential PET-MAD (93 atoms): 898 s on 16 vCPUs (AMD EPYC).", "rev-vdW-DF2 search for a saddle and its ends in our DFT code, with the learned potential PET-MAD choosing the steps (93 atoms): 934 s on 16 vCPUs (AMD EPYC).", "rev-vdW-DF2 relaxation of a slab in our DFT code (72 atoms): 34 s on 16 vCPUs (AMD EPYC).", "rev-vdW-DF2 single point on a slab in our DFT code, with a search for lower electronic states, 3 runs (72 to 93 atoms): 25 to 410 s each on 16 vCPUs (AMD EPYC).", "r²SCAN+rVV10 single point on a slab in our DFT code, with a search for lower electronic states, 2 runs (72 to 93 atoms): 122 to 166 s each on 16 vCPUs (AMD EPYC).", "optB88-vdW single point on a slab in our DFT code, with a search for lower electronic states, 2 runs (72 to 93 atoms): 38 to 146 s each on 16 vCPUs (AMD EPYC, Intel Xeon).", "RPBE single point on a slab in our DFT code, with a search for lower electronic states, 2 runs (72 to 93 atoms): 29 to 36 s each on 16 vCPUs (AMD EPYC).", "searches for saddles and their ends with a learned potential, and not DFT (93 atoms): 24 s on one shared H100.", "rev-vdW-DF2 force constants of an adsorbate by finite differences in our DFT code, 4 runs (93 atoms): 616 to 2,732 s each on 16 vCPUs (AMD EPYC, Intel Xeon)."]}